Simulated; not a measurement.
{"step": "SiHOC(CH3)(CHC(CH3)(O))* → SiOC(CH3)(CHC(CH3)(O))* + H*", "face": "Ru(10-15)", "about": "Part of a network of reactions for the thermal atomic layer deposition of Ru on itself. The slab was cut from the crystal at rev-vdW-DF2's lattice (a = 2.711, c = 4.276 Å), and is 7.2 Å thick, with its lowest 50% of atoms held. It has narrow (0001) terraces, between steps of both close-packed sorts. In rev-vdW-DF2's tests of this slab with Cl, CO and an adatom, a finer k-mesh than the energies' moved an energy of adsorption by up to 0.01 eV (0.6%), a wider cell (where the site was the same) by 0.01 eV (0.6%), and more held layers by 0.13 eV (7.0%), where the percentages are of those energies' mean size.", "method": "Plane-wave PAW DFT in our DFT code. rev-vdW-DF2 made the structures and vibrations, from starts that learned potentials proposed, and r²SCAN+rVV10, optB88-vdW and RPBE are single points on those structures. optB88-vdW is close kin to rev-vdW-DF2, so their agreement shows little, and RPBE has no dispersion, so it binds large fragments too weakly. A star marks what is adsorbed. Each fragment is alone in its cell on a clean face, where a film that grows is crowded and rough. Energies are electronic, with no zero-point energy unless they say so. The slab is Ru80, with its lowest 40 atoms held, in a cell of 1.35 nm² by 25 Å, with a dipole correction. Its k-mesh is 2×2 shifted for structures and 3×3 for energies, which are extrapolated from a Gaussian smearing of 0.2 eV. Each energy had a search for lower electronic states. rev-vdW-DF2's also tested for a magnet, and the other methods have spin only where it found one. Wavenumbers are with the slab held still, so by the reduced mass the stretch of a bond to one of its atoms is too low, by up to about half where that atom is much the lighter. Reactants and products are each at their lowest found, and apart, from runs that aren't among those timed here. Atoms count as bonded within 1.22 times the sum of their covalent radii plus 0.1 Å, and hollows of different stacking aren't told apart.", "search": "The learned potential PET-MAD began 18 scans and 40 guesses with the bonds half made, and refined the lowest, which it also tried at 24 other places. Another learned potential climbed from 32 copies of the lowest tops. DFT tried 3 of the lowest paths, and a lower one may exist. Moves between sites and conformers are taken to be faster than the step. One calculator jumped between all these structures, which is the likely cause of any warning on its trajectory's energy.", "known_errors": ["Against 15 barriers of small molecules on Ru, Rh, Ir and NiAl, derived from measurements (three are those of functionals that match molecular beams, one of them RPBE), the mean absolute error was 0.41 eV (46% of the mean size) in rev-vdW-DF2, 0.50 (55%) in r²SCAN+rVV10, 0.35 (39%) in optB88-vdW and 0.16 (18%) in RPBE. On average rev-vdW-DF2 put the 7 from the gas 0.56 eV (77%) too low, the 5 splittings on the surface 0.29 eV (31%) too low and the 3 recombinations 0.28 eV (22%) too high. In rev-vdW-DF2, 29 differences between them of over 0.2 eV (0.87 on average) were 58% off, and 86% had the right sign. So rev-vdW-DF2 missed our pass mark (0.2 eV and 25%, with differences under 50% off and 85% right in sign). RPBE met it. Trends between faces are barely tested. No measured case had a halogen, a precursor or a large ligand, or was on Mo or a silicide.", "A random 162 steps were searched again on PET-MAD alone, about three times as hard and from another seed. In rev-vdW-DF2 its top was over 0.1 eV lower (about 14% of a typical barrier) in 24, and that much higher in 11. Only 10 of the lower ones were converged saddles that lead to the products, and those were at most 0.5 eV lower.", "As a test of the program alone, VASP made r²SCAN+rVV10 single points on the same structures for 1099 steps of smaller fragments without spin. Its barriers differed from our DFT code's by a mean 0.004 eV (0.6% of their mean size), and by at most 0.03."], "outcome": "The top is a saddle that was converged on DFT's forces, with a negative curvature along its mode. DFT relaxations from its two sides gave the structures before and after it. Those could stop at 0.05 eV/Å, so either may be a shelf and no true minimum.", "top_above_the_reactants_eV": {"rev-vdW-DF2": 0.17, "r²SCAN+rVV10": 0.17, "optB88-vdW": 0.18, "RPBE": 0.26, "range": "0.09 eV, 46% of their mean size (0.01 eV without RPBE)"}, "reaction_energy_eV": {"rev-vdW-DF2": -0.7, "r²SCAN+rVV10": -0.73, "optB88-vdW": -0.7, "RPBE": -0.68, "range": "0.05 eV, 7% of their mean size (0.03 eV without RPBE)", "signs": "agree"}, "rates": {"about": "By transition-state theory, at kT/h over the highest in free energy of the top and the two sides, with no tunnelling, diffusion or count of equivalent paths. Where two fragments meet, a constant is per site, and is to be multiplied by both coverages. The adsorbate's atoms vibrate harmonically on a rigid slab, with imaginary modes and those under 50 cm⁻¹ raised to that, which understates the entropy of what is loosely bound.", "°C": [200, 300, 400], "forward": {"rev-vdW-DF2_zero_point_change_to_the_top_eV": -0.01, "rev-vdW-DF2_prefactor_over_the_top_at_300_°C_per_s": "8.2e+12", "log10_rate_constant_per_s": {"rev-vdW-DF2": [11.2, 11.5, 11.7], "r²SCAN+rVV10": [11.2, 11.5, 11.8], "optB88-vdW": [11.2, 11.5, 11.7], "RPBE": [10.3, 10.8, 11.1], "range": [0.9, 0.7, 0.7], "range_without_RPBE": [0.0, 0.0, 0.1]}}, "backward": {"rev-vdW-DF2_zero_point_change_to_the_top_eV": -0.03, "rev-vdW-DF2_prefactor_over_the_top_at_300_°C_per_s": "1.2e+13", "log10_rate_constant_per_s": {"rev-vdW-DF2": [4.1, 5.7, 6.8], "r²SCAN+rVV10": [3.8, 5.5, 6.6], "optB88-vdW": [4.0, 5.7, 6.8], "RPBE": [3.4, 5.1, 6.4], "range": [0.7, 0.6, 0.4], "range_without_RPBE": [0.3, 0.2, 0.2]}}}, "in_rev-vdW-DF2": {"apart": {"SiHOC(CH3)(CHC(CH3)(O))*": "C to 1 Ru (×3); O to 1 Ru (×2); Si to 5 Ru; H to 1 Ru", "SiOC(CH3)(CHC(CH3)(O))*": "C to 1 Ru (×3); O to 1 Ru (×2); Si to 5 Ru", "H*": "H to 2 Ru"}, "along_the_path": {"before": {"eV_against_the_top_on_the_structures_mesh": -0.02, "parting_Si15–H16_Å": 1.82, "bonded": "C to 1 Ru (×3); O to 2 Ru; Si to 5 Ru; H to 1 Ru"}, "top": {"eV_against_the_top_on_the_structures_mesh": 0.0, "parting_Si15–H16_Å": 2.14, "bonded": "C to 1 Ru (×3); O to 2 Ru; Si to 5 Ru; H to 1 Ru"}, "after": {"eV_against_the_top_on_the_structures_mesh": -0.42, "parting_Si15–H16_Å": 3.43, "bonded": "C to 1 Ru (×3); O to 2 Ru; Si to 5 Ru; H to 2 Ru"}}, "at_the_top": {"bonds_to_the_slab_Å": {"C5–Ru(s)": [2.21], "O6–Ru(s)": [2.12, 2.3], "C7–Ru(s)": [2.36], "C9–Ru(s)": [2.25], "Si15–Ru(s)": [2.39, 2.44, 2.49, 2.5, 2.84], "H16–Ru(s)": [1.68]}, "own_bonds_Å": {"C1–C5": 1.51, "C5–O6": 1.37, "C5–C7": 1.43, "C7–C9": 1.48, "C9–C10": 1.52, "C9–O14": 1.45, "O14–Si15": 1.68}, "bader_charge_e": -0.42, "bader_charges_e": {"C1": 0.03, "C5": 0.46, "O6": -1.0, "C7": -0.11, "C9": 0.32, "C10": 0.03, "O14": -1.29, "Si15": 1.25}, "work_function_eV": {"clean": 4.87, "with_it": 4.58}, "d_band_centre_of_the_bonded_atoms_when_clean_eV": -1.44, "largest_move_of_a_slab_atom_Å": 0.18, "wavenumbers_cm-1": "344i 71 88 122 157 176 192 219 222 234 266 293 293 338 345 364 402 432 463 541 620 662 801 815 841 916 980 994 1004 1021 1142 1159 1250 1334 1351 1390 1398 1409 1415 1429 1696 2882 2921 2936 2985 2999 3021 3037", "structure_Å": "C1 0.00 0.00 2.94; H2 -0.42 -0.99 3.18; H3 0.43 0.43 3.87; H4 -0.82 0.66 2.61; C5 1.08 -0.10 1.90; O6 1.54 1.10 1.41; C7 1.91 -1.26 1.81; H8 1.57 -2.11 2.42; C9 3.33 -1.30 1.41; C10 4.14 -2.39 2.10; H11 5.13 -2.48 1.63; H12 3.64 -3.36 2.04; H13 4.28 -2.11 3.16; O14 4.00 -0.04 1.65; Si15 4.90 0.71 0.44; H16 5.78 2.42 1.38; Ru(s) 0.38 -1.05 0.03; Ru(s) 2.31 0.65 -0.71; Ru(s) 0.09 1.70 -0.02; Ru(s) 2.73 -2.02 -0.64; Ru(s) 4.42 2.20 -1.50; Ru(s) 4.75 -0.60 -1.56; Ru(s) 6.67 2.41 -0.04; Ru(s) 7.04 -0.32 -0.13"}}, "doubts": ["Some of these results are doubtful; see the notes after them."], "notes_on_the_results": {"doubts": ["SiHOC(CH3)(CHC(CH3)(O))* is 0.17 eV higher in rev-vdW-DF2 in the lowest pose found with no bond past the usual limit."]}, "run_times": ["a search for a fragment's poses with the learned potential PET-MAD (96 atoms): 944 s on 16 vCPUs (AMD EPYC).", "a search for a step's saddles with the learned potential PET-MAD (96 atoms): 675 s on 16 vCPUs (AMD EPYC).", "rev-vdW-DF2 search for a saddle and its ends in our DFT code, with the learned potential PET-MAD choosing the steps (96 atoms): 1,684 s on 16 vCPUs (AMD EPYC).", "rev-vdW-DF2 relaxation of a slab in our DFT code (80 atoms): 45 s on 16 vCPUs (AMD EPYC).", "rev-vdW-DF2 single point on a slab in our DFT code, with a search for lower electronic states, 3 runs (80 to 96 atoms): 31 to 1,451 s each on 16 vCPUs (AMD EPYC, Intel Xeon).", "r²SCAN+rVV10 single point on a slab in our DFT code, with a search for lower electronic states, 2 runs (80 to 96 atoms): 170 to 508 s each on 16 vCPUs (AMD EPYC, Intel Xeon).", "optB88-vdW single point on a slab in our DFT code, with a search for lower electronic states, 2 runs (80 to 96 atoms): 45 to 85 s each on 16 vCPUs (AMD EPYC).", "RPBE single point on a slab in our DFT code, with a search for lower electronic states, 2 runs (80 to 96 atoms): 39 to 56 s each on 16 vCPUs (AMD EPYC).", "searches for saddles and their ends with a learned potential, and not DFT (96 atoms): 27 s on one shared H100.", "rev-vdW-DF2 force constants of an adsorbate by finite differences in our DFT code, 3 runs (96 atoms): 622 to 1,151 s each on 16 vCPUs (AMD EPYC)."]}